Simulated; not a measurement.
{"formula": "Li3Cu4NiO8", "space_group": "C2/m", "property": "plasma frequency and Fermi velocity", "method": {"name": "r²SCAN+U (U = 2.4 eV on Ni)", "program": "The DFT code and BoltzTraP2 26.3.1", "known_error": "In our tests on 28 metals, its plasma frequencies missed the measured ones by 13% in the median and were mostly too high, most of all in the magnets Fe and FeSn, at 1.7 and 2.6 times the measured."}, "notes": ["BoltzTraP2 interpolated the bands from 510 irreducible k-points. The sums over the Fermi surface are at 300 K, without spin–orbit coupling. The plasma frequency is Drude's, unscreened. All electrons are taken to have one mean free path λ, which isn't calculated. Correlations that make electrons heavier are left out.", "These figures depend on the U, and this method can leave a real Mott insulator metallic.", "These are the figures of the magnetic order that is given, and can change much with that order.", "The remaining notes are on the crystal's structure and ground state.", "r²SCAN binds monovalent Cu in oxides too weakly against divalent Cu and the metal, by about 0.1 eV for each Cu atom in our test against measurement. So it makes Cu₂O unstable against CuO and Cu, though the real one is stable.", "r²SCAN+U can choose the wrong magnetic order, or give one to a crystal that really has none."], "caution": "Some of these results are doubtful; see the notes after them.", "values": {"plasma_frequency_eV": 1.78, "rms_fermi_velocity_1e5_m_per_s": 1.96, "resistivity_times_mean_free_path_1e-16_ohm_m2": 34.4, "lowest_plasma_frequency_eV": 0.2, "highest_plasma_frequency_eV": 2.61, "resistivity_times_mean_free_path_along_best_axis_1e-16_ohm_m2": 16.5, "resistivity_times_mean_free_path_along_worst_axis_1e-16_ohm_m2": null}, "structure": {"cell": {"a": 10.765, "b": 5.558, "c": 5.523, "beta": 118.83}, "sites": [["Li", "2a", 0, 0, 0], ["Li", "4f", 0.25, 0.25, 0.5], ["Cu", "2b", 0, 0.5, 0], ["Cu", "2c", 0, 0, 0.5], ["Cu", "4e", 0.25, 0.25, 0], ["Ni", "2d", 0, 0.5, 0.5], ["O", "4i", 0.2064, 0, 0.7387], ["O", "4i", 0.2705, 0, 0.2413], ["O", "8j", 0.0259, 0.2698, 0.2754]], "relaxed_in": "r²SCAN+U (U = 2.4 eV on Ni)", "starting_structure": "a calculated one from the Materials Project"}, "ground_state": {"method": "r²SCAN+U", "program": "dft", "energy_above_hull_meV_per_atom": 55, "magnetic_order": "antiferromagnetic", "kind_of_order_is_decided_in_this_method": false}, "notes_on_the_results": {"notes": ["The plasma frequency is 2.61 eV along b, 1.62 along c and 0.20 normal to the bc plane, with a root mean square of 1.78. On their own k-mesh, these sums have 0.28 states per eV and atom at the Fermi level.", "The resistivity times λ is 16.5 × 10⁻¹⁶ Ω m² along b, 38.6 along c and 1400 normal to the bc plane, with a harmonic mean of 34.4. A product of over 999 isn't given as a value, since it is only rough, and the k-mesh's noise can make it far too low.", "A plasma frequency under 0.2 eV may be mostly the k-mesh's noise.", "The remaining notes are on the crystal's structure and ground state.", "The magnetic order is undecided, since the lowest states are too close to rank with confidence.", "In its magnetic order, a distortion shifts atoms by up to 0.01 Å, which is averaged out in the structure that is given.", "The crystal comes out as a metal with its U, which suits insulators: a U favours moments, and an order of charges or orbitals that would open a gap can be missed."]}, "run_times": {"this_property": ["r²SCAN+U single point with band energies, 6 runs (32 atoms, 360 k-points, spin-polarised): from 1.8 min (bands at 255 k-points) to 6.2 min (bands at 320 k-points) on 16 vCPUs, summing to 25 min.", "BoltzTraP2, band interpolation and Boltzmann transport, 3 runs (32 atoms, 10 bands): from 2 s (84 irreducible k-points) to 3 s (510 irreducible k-points) on 4 vCPUs (AMD EPYC), summing to 7 s.", "Together these used 6.6 vCPU-hours."]}}